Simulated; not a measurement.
{"fragment": "RuCl4", "formula": "RuCl4", "covered_by": "NH*, 8 in the cell, or 7.9 a nm²", "face": "Ru(0001)", "about": "Part of a network of reactions for the thermal atomic layer deposition of Ru on itself. The slab was cut from the crystal at rev-vdW-DF2's lattice (a = 2.711, c = 4.276 Å), and is 6.4 Å thick, with its lowest 50% of atoms held. In rev-vdW-DF2's tests of this slab with Cl, CO and an adatom, a finer k-mesh than the energies' moved an energy of adsorption by up to 0.01 eV (0.5%), a wider cell (where the site was the same) by 0.01 eV (0.6%), and more held layers by 0.07 eV (3.3%), where the percentages are of those energies' mean size.", "method": "Plane-wave PAW DFT in our DFT code. rev-vdW-DF2 made the structures and vibrations, from starts that learned potentials proposed, and r²SCAN+rVV10, optB88-vdW and RPBE are single points on those structures. optB88-vdW is close kin to rev-vdW-DF2, so their agreement shows little. RPBE has no dispersion, so it binds large fragments too weakly, to the slab and to each other. A star marks what is adsorbed. Energies are electronic, with no zero-point energy unless they say so. PET-MAD ran with D3 dispersion. The slab is Ru64, with its lowest 32 atoms held, in a cell of 1.02 nm² by 22.5 Å, with a dipole correction. Its k-mesh is 2×2 shifted for structures and 3×3 shifted for energies, which are extrapolated from a Gaussian smearing of 0.2 eV. Each energy had a search for lower electronic states. rev-vdW-DF2's also tested for a magnet, and the other methods have spin only where it found one. In a bond or a structure the slab's atoms are marked (s) and the layer's (l), and z is from the slab's highest atom under the layer alone. Atoms count as bonded within 1.22 times the sum of their covalent radii plus 0.1 Å, and hollows of different stacking aren't told apart. Wavenumbers are with the slab held still, so by the reduced mass the stretch of a bond to one of its atoms is too low, by up to about half where that atom is much the lighter. The layer is held still too, so the stretch of a heavy atom's bond to one of its light atoms can be several times too low. The layer's copies are spectators, and whatever the equation names is added to them. Every structure has that same count, which stay whole on the slab but are arranged anew, and its energy is taken against the layer alone, as its own search arranged it, which needn't be the lowest way. What is added can squeeze the spectators into the rest of a small cell, which can cost more than on a wide face at this coverage. Only a metal atom that is added, bare or in a complex, may bond to spectators, and not if one of its ligands is their like. Any other bond to one counts as another species, and so as another step. Whether such a layer would form, or last at a process's temperature, isn't tested here.", "the_layer_alone_in_rev-vdW-DF2": {"copies_by_their_bonds": {"N to 3 Ru": 8}}, "known_errors": ["Against 9 binding energies of H, O and small molecules on Ru, Rh and Ir, derived from measurements, the mean absolute error was 0.33 eV (29% of the mean size) in rev-vdW-DF2, 0.49 (43%) in r²SCAN+rVV10, 0.33 (29%) in optB88-vdW and 0.29 (25%) in RPBE. In rev-vdW-DF2, all of them were too strong. RPBE's error is mostly that of NH₃ and two alkanes, which it binds too weakly or not at all. In rev-vdW-DF2, 7 differences between them of over 0.2 eV (0.61 on average) were 25% off, and 100% had the right sign. So rev-vdW-DF2 missed our pass mark (0.2 eV and 25%, with differences under 50% off and 85% right in sign). Trends between faces are barely tested. No measured case had a halogen, a precursor or a large ligand, or was on Mo or a compound.", "In all 26 whole reactions that were checked against tabulated enthalpies (of metal halides, carbonyls and RuO₄), all four methods put the way from the gaseous precursor to the film too far uphill, by a mean 1.6 to 1.9 eV a molecule (47% to 57% of the mean size). Their spread doesn't show this error, and how it's shared among the steps is unknown.", "That check is of clean faces. Among spectators only two values were checked, water's binding among O on Ru and CO's barrier to burning among O on Rh (with 0.44 of a layer, against the measured 0.5), and the mean absolute error was 0.18 eV (20% of the mean size) in rev-vdW-DF2, 0.33 (37%) in r²SCAN+rVV10, 0.18 (21%) in optB88-vdW and 0.27 (30%) in RPBE. These are too few for a pass.", "A lower arrangement may exist. A fragment that is no step's reactant has seldom had such a start.", "Of 161 random states and tops on covered faces, a search twice as long from another seed found one lower by over 0.1 eV for 29 (18%), by 1.12 eV at most, and only a higher one for 25. It found one for 1 of the 2 that had none.", "In 14 random cases with no spin in the narrower cells, VASP's r²SCAN+rVV10 gave the saddles' heights over their two ends within 0.008 eV of this program's on average (1.0% of their mean size), and 0.04 eV at worst."], "search": "The learned potential PET-MAD relaxed 56 starts, and then 32 changes to the lowest. The starts brought the free molecule down onto the layer or into a hole in it, or took its poses from the clean face, so a lower form may lie behind a barrier. Some were set aside, as two spectators came within bonding distance (2 starts). Another learned potential relaxed the lowest again. DFT relaxed 5 of the proposed structures.", "reaction": "RuCl4(g) → RuCl4*", "its_energy_eV": {"covered": {"rev-vdW-DF2": -4.76, "r²SCAN+rVV10": -5.42, "optB88-vdW": -4.67, "RPBE": -2.05, "range": "3.37 eV, 80% of their mean size (0.75 eV without RPBE)", "signs": "agree"}, "clean": {"rev-vdW-DF2": -6.16, "r²SCAN+rVV10": -6.74, "optB88-vdW": -6.04, "RPBE": -3.91}}, "rise_from_the_clean_face_eV": {"rev-vdW-DF2": 1.4, "r²SCAN+rVV10": 1.32, "optB88-vdW": 1.37, "RPBE": 1.86, "range": "0.54 eV, 36% of their mean size (0.08 eV without RPBE)", "signs": "agree"}, "entrance": "PET-MAD pressed the molecule through the layer onto the slab and lifted it off in several ways, and DFT relaxed only the highest point of the lowest one or two, with the height of its centre held and springs that keep its bonds from stretching far, which can raise it. A point whose layer then moved by over 0.8 Å is passed over, so the easiest way in may be lower. It lay 3.1 Å from the slab, and at -0.87 eV against the free molecule in rev-vdW-DF2. So no clear barrier over the gas was seen, but the potential may hide one further in. In rev-vdW-DF2 it takes 0.8 eV/Å to hold it there, so it's on a steep slope, and the top lies elsewhere.", "in_rev-vdW-DF2": {"bonded": "Ru to 3 Ru; Cl to 1 Ru (×2); Cl to 2 Ru", "bonded_on_the_clean_face": "Ru to 3 Ru; Cl to 1 Ru (×2); Cl to 2 Ru (×2)", "bonds_to_the_slab_Å": {"Ru1–Ru(s)": [2.52, 3.09, 3.1], "Cl2–Ru(s)": [2.48], "Cl3–Ru(s)": [2.47], "Cl5–Ru(s)": [2.5, 2.5]}, "own_bonds_Å": {"Ru1–Cl2": 2.4, "Ru1–Cl3": 2.4, "Ru1–Cl4": 2.34, "Ru1–Cl5": 2.36}, "bader_charge_e": -1.31, "bader_charges_e": {"Ru1": 0.62, "Cl2": -0.48, "Cl3": -0.48, "Cl4": -0.55, "Cl5": -0.42}, "work_function_eV": {"the_layer_alone": 3.14, "with_it": 4.42}, "wavenumbers_cm-1": "57 65 100 125 139 148 152 189 193 200 204 240 260 265 303", "to_the_nearest_spectators_Å": ["Cl4–H(l) 2.26", "Cl4–H(l) 2.27", "Cl5–N(l) 3.13"], "structure_Å": "Ru1 0.00 0.00 2.21; Cl2 -1.42 1.93 2.31; Cl3 0.98 -2.19 2.31; Cl4 1.63 0.94 3.60; Cl5 -2.03 -1.18 2.00; Ru(s) -0.51 -0.31 -0.24; Ru(s) 0.75 1.98 -0.04; Ru(s) 2.10 -0.36 -0.04; Ru(s) -1.83 2.02 -0.13; Ru(s) 0.84 -2.61 -0.13; Ru(s) -1.87 -2.61 -0.05; Ru(s) -3.18 -0.33 -0.05; H(l) 2.09 2.64 2.18; H(l) 3.33 0.47 2.18; N(l) -4.50 0.54 1.14"}, "notes": ["Each method takes the free molecule at its own lowest spin, with 0 unpaired electrons in rev-vdW-DF2, but 4 in r²SCAN+rVV10. On the surface they all began from rev-vdW-DF2's spin, so one that favours another may bind it too weakly, by up to several tenths of an eV."], "doubts": ["Some of these results are doubtful; see the notes after them."], "notes_on_the_results": {"doubts": ["On PET-MAD 47 of 112 starts of RuCl4* on the clean face broke up, so it may split as it lands. Its state is only the lowest that stayed whole."]}, "run_times": ["a search for a fragment's layers with the learned potential PET-MAD (104 atoms): 1,012 s on 16 vCPUs (AMD EPYC).", "anneals by molecular dynamics, and relaxations with a learned potential, and not DFT (80 atoms): 94 s on one shared H100.", "relaxations with a learned potential, and not DFT, 2 runs (80 to 85 atoms): 1 to 2 s each on one shared H100.", "rev-vdW-DF2 relaxation of a slab in our DFT code, 9 runs (80 to 85 atoms): 38 to 424 s each on 16 vCPUs (AMD EPYC, Intel Xeon).", "rev-vdW-DF2 single point on a slab in our DFT code, with a search for lower electronic states, 6 runs (80 to 85 atoms): 19 to 527 s each on 16 vCPUs (AMD EPYC, Intel Xeon).", "a search for a fragment's poses with the learned potential PET-MAD (69 atoms): 851 s on 16 vCPUs (AMD EPYC).", "a search for a fragment's poses among spectators with the learned potential PET-MAD (85 atoms): 567 s on 16 vCPUs (Intel Xeon).", "r²SCAN+rVV10 single point on a slab in our DFT code, with a search for lower electronic states, 4 runs (80 to 85 atoms): 102 to 4,263 s each on 16 vCPUs (AMD EPYC, Intel Xeon).", "optB88-vdW single point on a slab in our DFT code, with a search for lower electronic states, 4 runs (80 to 85 atoms): 37 to 1,151 s each on 16 vCPUs (AMD EPYC, Intel Xeon).", "RPBE single point on a slab in our DFT code, with a search for lower electronic states, 4 runs (80 to 85 atoms): 26 to 272 s each on 16 vCPUs (AMD EPYC, Intel Xeon).", "rev-vdW-DF2 force constants of an adsorbate by finite differences in our DFT code (85 atoms): 1,136 s on 16 vCPUs (Intel Xeon).", "rev-vdW-DF2 relaxation with a molecule's height held in our DFT code, with the learned potential PET-MAD choosing the steps, 2 runs (85 atoms): 727 to 999 s each on 16 vCPUs (AMD EPYC, Intel Xeon)."]}